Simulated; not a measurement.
{"material": "amorphous SiO₂/largely crystalline HfO₂ with an oxide layer of 50% Ta and 50% W, at 3.6×10¹⁴ cations/cm²", "family": "thinner and thicker dipole layers between amorphous silica and largely crystalline hafnia", "design": {"dopant": "W", "codopant": "Ta", "share": 50, "cations": 4}, "added_cations_1e14_per_cm2": {"Ta": 1.81, "W": 1.81}, "method": "Learned potentials made this structure. NEP89 quenched the two films, and PET-MAD relaxed them, and then, with every mass set to 25 u, melted the middle of the stack at 5000 K, held it at 3200 K for 4.5 ps, cooled it to 1400 K in 9 ps and then to 100 K, and relaxed it. r²SCAN at 500 eV (PAW, Γ point, dipole correction) then relaxed it for up to 12 steps, towards 0.12 eV/Å. Atoms tagged 0 stayed where the potentials put them, and those tagged 2 moved as one body. The undoped stacks' and crystalline oxides' values were calculated beforehand in the DFT code, with the same PAW files. A threshold shift is the vacuum step of a blank, which is the same stack with a layer of HfO₂, less this stack's. The blank's layer has as many cations as this one. What HSE06 adds to the blank is taken from a blank with eight. No cell was tested for whether bonds still join the silica to the hafnia.", "check_against_measurements": "At this dose the method failed its check. With La, Al and Y, mean shifts from the blank were 0.165 V off, where predicting no shift gives 0.166, though the three came out in the measured order. From the stack with no layer, which wasn't the check's zero, they were 0.05 V off. The measured values were interpolated or scaled from other doses, and the other elements and quantities are unchecked at this one. Measured with Ta alone, in other stacks: about +0.1 V from a cap of unknown dose (Sato et al., VLSI Symposium 2008). No measured shift was compared for W.", "limits": "There is no silicon channel, gate metal or fixed charge, and the layer was put at the interface by hand. The potentials have no explicit long-range electrostatics. PET-MAD's energies favour large dipoles more than r²SCAN's do, so it probably exaggerates differences between layers. The slab's free faces can set its gap. The melt's height is fixed by an assumed volume for each oxide, which the added thickness mostly repeats.", "note": "This is one small glass. Its step scatters from glass to glass by 0.6 to 1.2 V, depending on the layer, so only the mean of many is a prediction. A state's shares are as the DFT code divides it among the atoms, and another division would give other shares.", "zero_of_the_shifts": "The blank only adds HfO₂ to HfO₂, which should shift nothing, yet its vacuum step lies 0.21 ± 0.05 V from that of the stack with no layer, for an unknown cause. So the zero of these shifts is unsure by about that much, and those from the blank were mostly more negative than the measured ones. This layer's mean shift is negative from the blank and positive from the stack with no layer, so the calculation doesn't show which way it moves a threshold.", "threshold_shift_of_all_cells_V": {"mean": -0.165, "standard_error": 0.078, "cells": 126, "mean_from_the_stack_with_no_layer": 0.047}, "r2SCAN": {"vacuum_step_hafnia_less_silica_eV": -0.658, "slab_gap_eV": 2.771, "highest_filled_state_shares": {"Si": 0.0, "O": 0.96, "Hf": 0.04, "Ta": 0.0, "W": 0.0}, "lowest_empty_state_shares": {"Si": 0.0, "O": 0.39, "Hf": 0.07, "Ta": 0.07, "W": 0.46}, "threshold_shift_V": -1.277, "largest_force_left_eV_per_angstrom": 0.075, "dopants": {"Ta": {"effective_coordination_number": 5.73, "oxygen_bond_angstrom": 1.975, "share_of_its_oxygens_on_Si": 0.08, "share_of_its_oxygens_on_Hf": 0.75}, "W": {"effective_coordination_number": 4.26, "oxygen_bond_angstrom": 1.826, "share_of_its_oxygens_on_Si": 0.0, "share_of_its_oxygens_on_Hf": 0.56}}, "Si_O_Si_bridges": 46, "oxygens_on_one_Si": 4, "O_O_bonds": 0}, "structure_from_the_learned_potentials": {"cell_angstrom": [10.5, 10.5, 29.0], "elements": "Si O O O O Si Si O O O Si O Si O O Si Si O Si Si O O O O O O O Si O O Si O O O O O O O Si O Si Si O O Si O Si O O O O Si O O O O Si O O O Si O O Si O O Si O O Si Si Si O Hf Hf O O O O O O O O Hf O Hf O O O O O Hf O Hf O Hf O O O O O Hf Hf O O Hf Hf O O O O O Hf Hf O O O O Hf Hf O O O O Hf Hf O O O O Hf Hf O O Hf Hf O Hf Hf O O O Hf O O O O O Ta O O O O O W O Ta O W", "tags": "000001011011011100101010101100101100001101100101011011011110000110100100221222121111112221212121122121112212111222111122122112111222222112212211111111111111111", "positions_angstrom": [[2.89, 8.423, 6.041], [7.888, 6.806, 6.39], [8.286, 2.009, 7.368], [9.665, 8.575, 5.894], [4.387, 8.602, 5.466], [9.038, 2.841, 11.697], [6.776, 9.222, 8.923], [4.156, 3.535, 9.934], [0.854, 5.231, 13.381], [8.072, 8.752, 8.059], [0.208, 9.514, 12.292], [0.202, 5.577, 10.766], [1.938, 3.24, 7.108], [7.296, 0.078, 9.687], [8.485, 6.005, 13.205], [9.186, 5.493, 10.175], [1.843, 8.073, 8.583], [3.144, 2.26, 6.629], [8.317, 7.323, 12.281], [1.388, 6.0, 6.583], [8.137, 1.496, 11.841], [4.971, 0.527, 5.876], [1.593, 8.703, 12.514], [1.742, 9.541, 5.684], [8.554, 4.08, 10.781], [8.966, 5.626, 8.578], [8.398, 6.773, 10.763], [8.504, 4.661, 14.062], [0.643, 9.047, 8.041], [0.4, 2.81, 6.804], [0.58, 1.152, 10.279], [2.182, 4.626, 6.346], [4.21, 8.385, 11.954], [2.771, 5.507, 15.525], [7.006, 9.18, 5.631], [5.868, 2.868, 6.321], [1.496, 6.551, 8.115], [10.315, 5.756, 6.286], [2.691, 7.954, 11.603], [6.106, 8.334, 10.099], [8.16, 8.385, 6.465], [6.882, 0.805, 11.074], [6.082, 10.244, 11.979], [10.125, 0.452, 6.414], [8.85, 5.644, 6.954], [2.175, 1.525, 10.261], [0.329, 9.528, 6.504], [2.279, 8.3, 10.083], [4.987, 1.571, 8.38], [10.465, 2.317, 11.23], [2.57, 6.369, 11.777], [9.874, 1.693, 7.385], [0.237, 10.169, 10.804], [5.959, 2.074, 10.79], [2.157, 7.042, 5.606], [6.813, 7.849, 12.571], [5.763, 8.678, 11.661], [2.091, 3.896, 11.4], [9.448, 8.479, 12.48], [5.635, 9.435, 7.796], [4.702, 1.822, 6.787], [6.578, 3.609, 8.682], [3.113, 8.473, 7.658], [1.389, 5.27, 11.864], [0.172, 0.283, 13.277], [1.97, 3.516, 8.693], [2.611, 3.11, 10.109], [10.328, 1.296, 8.87], [8.047, 4.34, 6.49], [5.438, 2.727, 9.433], [7.188, 3.207, 7.212], [5.518, 9.542, 6.183], [3.516, 2.138, 21.706], [0.015, 0.668, 23.099], [0.907, 4.753, 15.319], [7.012, 2.138, 21.711], [5.261, 4.625, 23.476], [5.267, 7.066, 23.527], [8.985, 10.076, 15.1], [5.268, 9.875, 23.472], [7.099, 4.044, 14.512], [3.869, 9.68, 18.156], [2.256, 5.946, 19.246], [7.019, 4.416, 19.217], [7.51, 4.581, 17.135], [0.22, 4.753, 19.295], [0.013, 4.666, 21.519], [0.01, 7.389, 21.714], [0.021, 9.917, 21.515], [8.832, 8.728, 19.876], [1.768, 9.872, 23.47], [3.29, 7.77, 19.087], [3.513, 4.666, 21.521], [3.45, 4.272, 19.428], [0.014, 2.14, 21.713], [8.448, 6.445, 16.991], [6.499, 10.355, 18.362], [3.514, 7.387, 21.716], [8.762, 4.625, 23.475], [3.49, 2.559, 18.199], [7.018, 7.385, 21.708], [1.618, 1.983, 17.416], [9.998, 1.5, 14.654], [5.662, 6.492, 15.556], [1.768, 1.814, 23.523], [3.516, 0.668, 23.098], [7.628, 10.318, 16.584], [8.76, 7.07, 23.534], [8.37, 1.97, 15.895], [3.165, 0.736, 16.475], [5.963, 1.151, 16.086], [3.52, 9.912, 21.516], [7.014, 5.919, 23.103], [8.762, 3.255, 22.001], [4.663, 9.266, 15.315], [7.288, 6.417, 18.836], [8.877, 3.815, 19.697], [4.658, 5.462, 18.147], [7.013, 0.67, 23.102], [8.763, 8.505, 21.999], [5.285, 3.685, 19.989], [1.761, 4.622, 23.475], [8.768, 9.878, 23.467], [5.155, 8.06, 19.848], [4.861, 1.059, 17.8], [1.763, 8.503, 21.999], [7.399, 8.292, 17.073], [0.545, 0.752, 16.143], [0.846, 1.012, 18.887], [5.262, 1.818, 23.529], [5.263, 3.258, 22.001], [5.267, 8.503, 22.0], [1.758, 7.064, 23.529], [7.014, 9.915, 21.518], [0.009, 5.918, 23.104], [6.999, 8.46, 19.123], [1.687, 3.433, 19.909], [1.765, 3.256, 21.999], [3.511, 5.917, 23.106], [1.73, 8.627, 19.951], [8.762, 1.818, 23.528], [7.015, 4.663, 21.52], [0.118, 9.729, 19.311], [9.332, 9.996, 17.628], [9.796, 7.553, 15.867], [9.921, 6.184, 18.205], [9.366, 5.016, 15.402], [3.483, 7.507, 17.034], [0.05, 9.227, 16.112], [6.361, 2.649, 18.048], [0.971, 2.879, 14.984], [0.866, 3.912, 17.436], [9.212, 3.345, 13.277], [4.932, 3.889, 15.969], [4.41, 5.604, 16.323], [1.808, 9.04, 15.198], [6.772, 3.034, 16.176], [1.141, 8.963, 17.642], [3.272, 9.308, 16.295]]}, "structure_after_r2SCAN": {"cell_angstrom": [10.5, 10.5, 29.0], "elements": "Si O O O O Si Si O O O Si O Si O O Si Si O Si Si O O O O O O O Si O O Si O O O O O O O Si O Si Si O O Si O Si O O O O Si O O O O Si O O O Si O O Si O O Si O O Si Si Si O Hf Hf O O O O O O O O Hf O Hf O O O O O Hf O Hf O Hf O O O O O Hf Hf O O Hf Hf O O O O O Hf Hf O O O O Hf Hf O O O O Hf Hf O O O O Hf Hf O O Hf Hf O Hf Hf O O O Hf O O O O O Ta O O O O O W O Ta O W", "tags": "000001011011011100101010101100101100001101100101011011011110000110100100221222121111112221212121122121112212111222111122122112111222222112212211111111111111111", "positions_angstrom": [[2.89, 8.423, 6.041], [7.888, 6.806, 6.39], [8.286, 2.009, 7.368], [9.665, 8.575, 5.894], [4.387, 8.602, 5.466], [9.021, 2.812, 11.728], [6.776, 9.222, 8.923], [4.145, 3.528, 9.933], [0.827, 5.108, 13.43], [8.072, 8.752, 8.059], [0.159, 9.482, 12.314], [0.174, 5.548, 10.806], [1.938, 3.24, 7.108], [7.285, 0.078, 9.688], [8.429, 5.952, 13.257], [9.17, 5.454, 10.183], [1.843, 8.073, 8.583], [3.144, 2.26, 6.629], [8.281, 7.257, 12.308], [1.388, 6.0, 6.583], [8.111, 1.474, 11.847], [4.971, 0.527, 5.876], [1.58, 8.729, 12.526], [1.742, 9.541, 5.684], [8.552, 4.029, 10.769], [8.966, 5.626, 8.578], [8.349, 6.7, 10.792], [8.448, 4.608, 14.124], [0.643, 9.047, 8.041], [0.4, 2.81, 6.804], [0.557, 1.136, 10.295], [2.182, 4.626, 6.346], [4.19, 8.35, 11.936], [2.718, 5.437, 15.593], [7.006, 9.18, 5.631], [5.868, 2.868, 6.321], [1.496, 6.551, 8.115], [10.315, 5.756, 6.286], [2.656, 7.937, 11.625], [6.107, 8.324, 10.092], [8.16, 8.385, 6.465], [6.862, 0.787, 11.08], [6.075, 10.209, 11.977], [10.125, 0.452, 6.414], [8.85, 5.644, 6.954], [2.153, 1.513, 10.264], [0.329, 9.528, 6.504], [2.25, 8.258, 10.095], [4.987, 1.571, 8.38], [10.451, 2.289, 11.266], [2.498, 6.363, 11.856], [9.874, 1.693, 7.385], [0.193, 10.16, 10.83], [5.935, 2.053, 10.789], [2.157, 7.042, 5.606], [6.782, 7.807, 12.571], [5.745, 8.645, 11.655], [2.084, 3.883, 11.403], [9.432, 8.4, 12.478], [5.635, 9.435, 7.796], [4.702, 1.822, 6.787], [6.578, 3.609, 8.682], [3.113, 8.473, 7.658], [1.352, 5.225, 11.915], [0.057, 0.22, 13.329], [1.97, 3.516, 8.693], [2.598, 3.097, 10.111], [10.328, 1.296, 8.87], [8.047, 4.34, 6.49], [5.434, 2.727, 9.435], [7.188, 3.207, 7.212], [5.518, 9.542, 6.183], [3.487, 2.125, 21.819], [-0.014, 0.654, 23.212], [0.861, 4.664, 15.399], [6.982, 2.124, 21.824], [5.231, 4.612, 23.589], [5.237, 7.053, 23.64], [8.909, 9.993, 15.197], [5.238, 9.861, 23.585], [7.052, 3.993, 14.602], [3.797, 9.6, 18.257], [2.214, 5.893, 19.368], [6.992, 4.328, 19.322], [7.483, 4.483, 17.233], [0.194, 4.701, 19.409], [-0.017, 4.652, 21.632], [-0.019, 7.376, 21.827], [-0.009, 9.903, 21.628], [8.807, 8.67, 19.978], [1.739, 9.858, 23.583], [3.247, 7.725, 19.221], [3.484, 4.653, 21.634], [3.409, 4.2, 19.542], [-0.016, 2.127, 21.826], [8.391, 6.363, 17.086], [6.438, 10.266, 18.472], [3.484, 7.373, 21.829], [8.732, 4.612, 23.588], [3.435, 2.473, 18.309], [6.989, 7.372, 21.821], [1.577, 1.914, 17.467], [9.92, 1.416, 14.746], [5.622, 6.428, 15.68], [1.738, 1.8, 23.636], [3.487, 0.654, 23.21], [7.568, 10.235, 16.704], [8.73, 7.056, 23.647], [8.306, 1.902, 15.969], [3.119, 0.637, 16.569], [5.897, 1.081, 16.208], [3.49, 9.898, 21.629], [6.985, 5.906, 23.216], [8.733, 3.242, 22.114], [4.599, 9.16, 15.415], [7.24, 6.329, 18.939], [8.849, 3.757, 19.818], [4.59, 5.373, 18.226], [6.983, 0.656, 23.215], [8.734, 8.492, 22.112], [5.251, 3.631, 20.091], [1.732, 4.608, 23.588], [8.738, 9.865, 23.58], [5.116, 8.014, 19.957], [4.807, 0.974, 17.92], [1.734, 8.489, 22.112], [7.367, 8.22, 17.199], [0.484, 0.666, 16.206], [0.795, 0.967, 18.936], [5.232, 1.805, 23.642], [5.233, 3.244, 22.114], [5.237, 8.49, 22.113], [1.728, 7.051, 23.642], [6.985, 9.902, 21.631], [-0.02, 5.904, 23.217], [6.966, 8.368, 19.245], [1.646, 3.388, 20.023], [1.735, 3.242, 22.112], [3.481, 5.904, 23.219], [1.698, 8.609, 20.057], [8.732, 1.805, 23.641], [6.986, 4.65, 21.633], [0.076, 9.689, 19.415], [9.276, 9.962, 17.726], [9.715, 7.487, 15.961], [9.862, 6.093, 18.284], [9.326, 4.954, 15.455], [3.418, 7.43, 17.151], [-0.016, 9.151, 16.212], [6.329, 2.569, 18.149], [0.906, 2.791, 15.084], [0.851, 3.854, 17.521], [9.149, 3.307, 13.309], [4.878, 3.818, 16.047], [4.351, 5.536, 16.412], [1.742, 8.958, 15.295], [6.71, 2.967, 16.269], [1.052, 8.866, 17.748], [3.209, 9.208, 16.395]]}, "run_times": ["melt and quench of 2 cells with the learned potential PET-MAD, 64 runs (159 atoms): 2,509 to 5,052 s each on 4 vCPUs (AMD EPYC, Intel Xeon).", "r²SCAN relaxation, 128 runs (159 atoms): 104 to 680 s each on 16 vCPUs (AMD EPYC, Intel Xeon).", "HSE06 single point, 4 runs (159 atoms): 399 to 726 s each on 16 vCPUs (AMD EPYC)."]}